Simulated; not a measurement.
{"formula": "Zr2Ni2Ga", "space_group": "Immm", "property": "plasma frequency and Fermi velocity", "method": {"name": "r²SCAN", "program": "The DFT code and BoltzTraP2 26.3.1", "known_error": "In our tests on 28 metals, its plasma frequencies missed the measured ones by 13% in the median and were mostly too high, most of all in the magnets Fe and FeSn, at 1.7 and 2.6 times the measured."}, "notes": ["BoltzTraP2 interpolated the bands from 1024 irreducible k-points. The sums over the Fermi surface are at 300 K, without spin–orbit coupling. The plasma frequency is Drude's, unscreened. All electrons are taken to have one mean free path λ, which isn't calculated. Correlations that make electrons heavier are left out."], "caution": "The crystal's structure or ground state is in some doubt; see the notes after the results.", "values": {"plasma_frequency_eV": 3.87, "rms_fermi_velocity_1e5_m_per_s": 3.63, "resistivity_times_mean_free_path_1e-16_ohm_m2": 12.7, "lowest_plasma_frequency_eV": 3.13, "highest_plasma_frequency_eV": 4.66, "resistivity_times_mean_free_path_along_best_axis_1e-16_ohm_m2": 9.58, "resistivity_times_mean_free_path_along_worst_axis_1e-16_ohm_m2": 17.3}, "structure": {"cell": {"a": 3.957, "b": 5.147, "c": 7.831}, "sites": [["Zr", "4i", 0, 0, 0.2969], ["Ni", "4g", 0, 0.27, 0], ["Ga", "2b", 0, 0.5, 0.5]], "relaxed_in": "r²SCAN", "starting_structure": "a calculated one from the Alexandria database"}, "ground_state": {"method": "r²SCAN", "program": "dft", "energy_above_hull_meV_per_atom": 40, "magnetic_order": "none"}, "notes_on_the_results": {"notes": ["The plasma frequency is 4.66 eV along a, 3.65 along c and 3.13 along b, with a root mean square of 3.87. On their own k-mesh, these sums have 0.69 states per eV and atom at the Fermi level.", "The resistivity times λ is 9.58 × 10⁻¹⁶ Ω m² along a, 13.6 along c and 17.3 along b, with a harmonic mean of 12.7.", "The remaining notes are on the crystal's structure and ground state.", "Another structure of this formula, one built by analogy with a form of Zr₂Ni₂In, in space group P4/mbm, lies 15 meV per atom below the crystal."]}, "run_times": {"this_property": ["r²SCAN single point with band energies, 4 runs (5 atoms, 576 k-points): from 21 s (bands at 152 k-points) to 28 s (bands at 320 k-points) on 4 vCPUs (Intel Xeon), summing to 1.7 min.", "r²SCAN single point with band energies (5 atoms, 576 k-points, bands at 1,024 k-points): 9 s on 16 vCPUs (Intel Xeon).", "BoltzTraP2, band interpolation and Boltzmann transport, 3 runs (5 atoms, 6 bands): from 5 s (152 irreducible k-points) to 8 s (1,024 irreducible k-points) on 4 vCPUs (Intel Xeon), summing to 18 s.", "Together these used 10 vCPU-minutes."]}}